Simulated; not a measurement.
{"formula": "La4As2O3S6", "space_group": "Iba2", "property": "relaxed structure and formation energy", "method": {"name": "r²SCAN", "program": "dft", "known_error": "On compounds other than oxides and halides in our tests, it missed measured formation enthalpies by 0.06 eV per atom and volumes by 1.6% on average. Its competing phases and elements may have used any of our builds. Put on one zero, their energies agreed within 0.13 meV per atom in nine of ten, but about one magnetic run in fifty ended in another state."}, "notes": ["A learned potential took the relaxation's first steps, and DFT finished it. No distortion of lower symmetry was looked for, except any that an order of spins or orbitals brings, so the crystal may be unstable against one.", "The hull is built from a list of measured and predicted phases of these elements, in the same method. Most of those were relaxed by a learned potential and then loosely by DFT, which in a few left the potential's cell as it was.", "A label such as La1 counts that element's sites, in the structure's order.", "Our list of phases has no other structure of this formula, so none was compared.", "The relaxed crystal is itself among the listed phases, one from the Materials Project.", "The gap in r²SCAN is typically 20 to 30% too narrow, by our tests."], "values": {"formation_energy_eV_per_atom": -2.248, "energy_above_hull_meV_per_atom": 0, "cohesive_energy_eV_per_atom": 5.43, "band_gap_eV": 2.15, "gap_is_direct": false, "least_direct_gap_eV": 2.24, "density_g_per_cm3": 4.58, "volume_Å3_per_atom": 22.87, "magnetic_order": "none", "dimensions_of_bonding": 3, "is_polar": true, "nearest_neighbours_Å": {"As–S": 2.24, "La–O": 2.32}, "neighbours": {"La1": "4 O at 2.37 to 2.49 Å and 4 S (1 at 3.05, 1 at 3.14 and 2 at 3.19 Å) [1 more S at 3.68 Å]", "La2": "2 O at 2.32 and 2.35 Å (78° apart) and 6 S at 3.01 to 3.17 Å", "As": "3 S (1 at 2.24, 1 at 2.27 and 1 at 2.31 Å) [AsS₃ trigonal pyramid]", "O1 and O2": "4 La at 2.32 to 2.49 Å", "S1 and S3": "1 As at 2.27 to 2.31 Å and 4 La at 3.01 to 3.19 Å", "S2": "1 As at 2.24 Å and 2 La at 3.03 and 3.05 Å"}, "shortest_distances_of_other_pairs_Å": {"La–La": 3.77}, "lowest_mixture_of_other_formulas": [{"formula": "LaAsOS2", "space_group": "P2_1/c", "share_of_atoms": 0.667, "formation_energy_eV_per_atom": -1.858, "structure_is_from": "our own calculations"}, {"formula": "La2OS2", "space_group": "P2_1/c", "share_of_atoms": 0.333, "formation_energy_eV_per_atom": -2.997, "structure_is_from": "the Materials Project"}], "energy_above_that_mixture_meV_per_atom": -11}, "structure": {"cell": {"a": 12.142, "b": 19.193, "c": 5.887}, "sites": [["La", "8c", 0.101, 0.0745, 0.0004], ["La", "8c", 0.1082, 0.2212, 0.5], ["As", "8c", 0.1259, 0.3939, 0.1117], ["O", "4a", 0, 0, 0.2569], ["O", "8c", 0.0004, 0.1559, 0.7553], ["S", "8c", 0.1325, 0.2784, 0.0021], ["S", "8c", 0.1605, 0.3757, 0.48], ["S", "8c", 0.202, 0.0758, 0.4996]], "relaxed_in": "r²SCAN", "before_relaxation": {"source": "a calculated one from the Materials Project", "space_group": "Iba2", "cell": {"a": 12.154, "b": 19.203, "c": 5.907}, "sites": [["La", "8c", 0.101, 0.0745, 0], ["La", "8c", 0.1078, 0.2215, 0.5003], ["As", "8c", 0.1242, 0.3952, 0.1186], ["O", "4a", 0, 0, 0.2568], ["O", "8c", 0, 0.1563, 0.7556], ["S", "8c", 0.1319, 0.2791, 0.0062], ["S", "8c", 0.1586, 0.3768, 0.4889], ["S", "8c", 0.2021, 0.0757, 0.504]]}}, "notes_on_the_results": {"notes": ["Through its 4 O and 4 S, La1 shares faces with 2 La, edges with 6 La and 1 As, and corners with 4 La and 2 As. Through its 2 O and 6 S, La2 shares faces with 2 La, edges with 5 La and 2 As, and corners with 6 La and 2 As. Through its 3 S, As shares edges with 3 La, and corners with 4 La.", "The formation energy is relative to double hcp La, black As (not its usual form), O₂ molecules and orthorhombic S₈.", "No moments survive from a start with parallel spins.", "The band gap is indirect, from Γ to the zone-boundary point k = (0, 1, 0). The least direct gap lies at a point near k = (0, 0.5, 0). Here k is in the reciprocal axes of the conventional cell."]}, "run_times": {"relaxation_and_ground_state": ["The learned potential PET-MAD, first guess at the structure, which DFT may not use (30 atoms): 11 s on 4 vCPUs (AMD EPYC).", "r²SCAN single point, 2 runs (30 atoms): 58 s (16 k-points, spin-polarised) and 2.2 min (81 k-points) on 4 vCPUs (Intel Xeon).", "r²SCAN relaxation (30 atoms, 16 k-points, 6 steps): 3.2 min on 4 vCPUs (AMD EPYC 7R43).", "r²SCAN single point with band energies (30 atoms, 16 k-points, bands at 26 k-points): 20 s on 16 vCPUs (AMD EPYC).", "r²SCAN single point with band energies (30 atoms, 16 k-points, bands at 16 k-points): 68 s on 4 vCPUs (Intel Xeon 6975P-C).", "Together these used 36 vCPU-minutes."]}}